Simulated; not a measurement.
{"formula": "Na2HgO2", "space_group": "I4/mmm", "property": "band gap under pressure", "method": {"name": "r²SCAN, from cells of slightly less and more volume with the shape and atoms relaxed, at 0 K", "program": "dft", "known_error": "In our tests of r²SCAN on nine mostly stiff crystals without moments, the gap's dE/d ln V was on average 1.0 eV from the measured one and its dE/dP 7 meV per GPa, though a soft crystal's error per GPa can be many times that."}, "notes": ["The slopes leave out spin–orbit coupling, which can change them.", "The remaining notes are on the crystal's structure and ground state.", "The gap in r²SCAN is typically 20 to 30% too narrow, by our tests."], "caution": "The crystal's structure or ground state is in some doubt; see the notes after the results.", "values": {"gap_slope_with_pressure_meV_per_GPa": -52.5, "gap_slope_with_log_volume_eV": 2.49, "least_direct_gap_slope_with_log_volume_eV": 2.26, "hydrostatic_bulk_modulus_GPa": 47.4}, "structure": {"cell": {"a": 3.388, "c": 13.296}, "sites": [["Na", "4e", 0, 0, 0.3229], ["Hg", "2a", 0, 0, 0], ["O", "4e", 0, 0, 0.1487]], "relaxed_in": "r²SCAN", "starting_structure": "a measured one from the Crystallography Open Database"}, "ground_state": {"method": "r²SCAN", "program": "dft", "energy_above_hull_meV_per_atom": 0, "band_gap_eV": 2.09, "band_gap_with_spin_orbit_eV": 2.0, "magnetic_order": "none"}, "notes_on_the_results": {"notes": ["With 2% less and more volume (steps of 0.02 in ln V), and the shape and atoms relaxed, the pressure changes by +1.00 and −0.90 GPa, which is a bulk modulus of 47.4 GPa. Each 1% of volume changes a by 0.43% and c by 0.14%.", "The r²SCAN gap changes by −50 meV when squeezed and by +49 meV when stretched, so dE/d ln V is 2.49 eV and dE/dP is −52.5 meV per GPa.", "The least direct gap changes by −45 meV when squeezed and by +45 meV when stretched, so its dE/d ln V is 2.26 eV and its dE/dP is −47.7 meV per GPa.", "The remaining notes are on the crystal's structure and ground state.", "Learned potentials relaxed some other structures of this formula and put them higher, and DFT didn't calculate them, so one may still be lower."]}, "run_times": {"this_property": ["r²SCAN relaxation in a fixed cell, 5 runs (5 atoms, 512 k-points): from 6 s to 11 s (both of those: 1 step) on 4 vCPUs (AMD EPYC), summing to 41 s.", "r²SCAN single point with band energies, 3 runs (5 atoms, 147 k-points, bands at 51 k-points): 6 to 8 s each on 4 vCPUs (AMD EPYC), summing to 21 s.", "Together these used 4.1 vCPU-minutes."]}}